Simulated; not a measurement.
{"formula": "Sr6Au5", "space_group": "Immm", "property": "Mössbauer parameters", "of": {"nucleus": "197Au"}, "method": {"name": "r²SCAN", "program": "dft", "known_error": "Those of linear gold(I) were 11 to 38% too small, and those of square-planar gold(III) up to 1.9 mm/s off, most of all where the measured one is near zero."}, "notes": ["Spin–orbit coupling is left out, which can move the gradients at and beside Au. In our tests it moved some heavy elements' by next to nothing, and Bi's in Bi₂Se₃ by over half.", "Where the asymmetry is near 1, the signs and Vzz's axis say little.", "The line was fitted to shifts from −1.47 to +2.45 mm/s, so one outside that range may be further off."], "caution": "Some of these results are doubtful; see the notes after them.", "structure": {"cell": {"a": 5.365, "b": 7.631, "c": 16.172}, "sites": [["Sr", "4g", 0, 0.2449, 0], ["Sr", "8l", 0, 0.2527, 0.3316], ["Au", "2b", 0, 0.5, 0.5], ["Au", "4i", 0, 0, 0.1671], ["Au", "4j", 0.5, 0, 0.3372]], "relaxed_in": "r²SCAN", "starting_structure": "a calculated one from the Alexandria database"}, "values": {"sites": {"Au1": {"isomer_shift_mm_per_s": null, "quadrupole_splitting_mm_per_s": 0.45, "Vzz_1e21_V_per_m2": 3.8, "asymmetry": 0.89, "Vzz_axis": "along b"}, "Au2": {"isomer_shift_mm_per_s": null, "quadrupole_splitting_mm_per_s": 0.12, "Vzz_1e21_V_per_m2": 1.1, "asymmetry": 0.14, "Vzz_axis": "along b"}, "Au3": {"isomer_shift_mm_per_s": null, "quadrupole_splitting_mm_per_s": -0.32, "Vzz_1e21_V_per_m2": -2.97, "asymmetry": 0.35, "Vzz_axis": "along b"}}}, "ground_state": {"method": "r²SCAN", "program": "dft", "energy_above_hull_meV_per_atom": 62, "magnetic_order": "none"}, "notes_on_the_results": {"notes": ["The parameters are for atoms at rest. Velocities are for the γ ray of 77.3 keV. The splitting has the sign of eQVzz, for the ground level's tabulated quadrupole moment Q of +547 mb (Stone, IAEA, INDC(NDS)-0833, 2021). A site's number counts its element's sites in the structure's order.", "At Au1 the isomer shift comes out as +6.89 mm/s.", "At Au1, a coarser mesh of k-points changes the quadrupole splitting by 0.07 mm/s.", "At Au2 the isomer shift comes out as +6.91 mm/s.", "At Au2, a coarser mesh of k-points changes the quadrupole splitting by 0.02 mm/s.", "At Au3 the isomer shift comes out as +7.08 mm/s.", "At Au3, a coarser mesh of k-points changes the quadrupole splitting by 0.02 mm/s.", "By Löwdin's projections in the DFT code, Au1's d orbitals hold 9.70 electrons, and dxy + dx²−y² − (dxz + dyz)/2 − dz² is +0.01, with z along the axis of Vzz; Au2's d orbitals hold 9.70 electrons, and dxy + dx²−y² − (dxz + dyz)/2 − dz² is 0.00, with z along the axis of Vzz; Au3's d orbitals hold 9.71 electrons, and dxy + dx²−y² − (dxz + dyz)/2 − dz² is 0.00, with z along the axis of Vzz. These counts move charge from anions to cations, so they compare only between sites with like neighbours, and to about 0.03 electron. A positive imbalance makes Vzz more positive, but uneven p orbitals, which aren't counted, often outweigh it.", "The isomer shift is against a source in Pt, from the density at the nucleus by a straight line that is fitted to the measured shifts of 12 sites. It misses those by nearly a fifth of their range, so the shift isn't given as a value."]}, "run_times": {"this_property": ["r²SCAN single point with electric field gradients (11 atoms, 560 k-points): 70 s on 4 vCPUs (Intel Xeon).", "r²SCAN single point with electric field gradients on a coarser k-mesh as a check (11 atoms, 243 k-points): 26 s on 4 vCPUs (Intel Xeon).", "r²SCAN single point (11 atoms, 243 k-points): 73 s on 4 vCPUs (Intel Xeon).", "Together these used 11 vCPU-minutes."]}}